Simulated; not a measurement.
{"formula": "SrInBi", "space_group": "P3m1", "property": "orbital make-up of the electronic states", "method": {"name": "r²SCAN+rVV10, with Löwdin's projections of the states", "program": "our DFT code", "known_error": "In our tests on 61 crystals, our DFT code and VASP agreed within 0.05 eV on a centre and 1 point on a share nine times in ten, but another choice of orbitals often changes a share by 10 to 60% of itself, and typically moves a centre by 0.1 eV, or by 0.3 for an early metal's d and 0.7 for a metal's p."}, "notes": ["Our DFT code projects the states on free atoms' orbitals, made orthogonal by Löwdin's method, and our own script averages over energy, so counts and shares are approximate.", "A shell's centre is the mean energy of the middle 80% of its filled states, over all its element's atoms, and its marks are the means around their 10% and 90% points. Its count includes its share of the bonds, so a formally empty shell has one too.", "Energies are from the valence-band top, and states are counted down to −17 eV. A shell may have gaps between its marks, so its centre is a mean and needn't be a level. Weight in a distant band can pull a mark far out, and the centre too.", "The shares of the highest filled and the lowest empty state are means over any states that are degenerate with them. Those within 0.3 eV can differ, since a flatter band nearby can outweigh that state.", "The rest of the states lies in shells that aren't named, such as most elements' outer s, or in no orbital, as between the atoms. Most metals' empty p shells aren't projected on, so their neighbours' counts and shares take in part of that weight.", "The empty d shell of Sr is projected on for the shares, and not for the counts.", "The d shell of Sr is wide enough to take in part of the neighbours' states, so its weight in the filled states can be too high.", "These states are calculated without spin–orbit coupling, which would split Bi 6p and In 5p, and could mix or swap the make-up of the band edges.", "The remaining notes are on the crystal's structure and ground state.", "Without spin–orbit coupling, the gap in r²SCAN+rVV10 of a compound of Pb, Bi or Po can be far wider than the real one, as it is in PbTe and Bi₂Te₃.", "With spin–orbit coupling a gap in r²SCAN+rVV10 is usually too narrow, so it needn't be nearer the real one than the gap without."], "values": {"filled_shells": {"In 5s": {"electrons_per_atom": 1.5, "centre_eV": -5.31, "lower_mark_eV": -7.6, "upper_mark_eV": -1.4}, "In 5p": {"electrons_per_atom": 2.1, "centre_eV": -2.7, "lower_mark_eV": null, "upper_mark_eV": -1.1}, "Bi 6s": {"electrons_per_atom": 1.7, "centre_eV": -11.31, "lower_mark_eV": -11.7, "upper_mark_eV": -8.5}, "Bi 6p": {"electrons_per_atom": 3.9, "centre_eV": -2.7, "lower_mark_eV": -5.7, "upper_mark_eV": -1.1}}, "shares_within_0.3_eV_of_the_valence_band_top_percent": {"Bi 6p": 42, "Sr 4d": 24, "In 5s": 18, "In 5p": 9, "Bi 6s": 4, "the rest": 3}, "shares_within_0.3_eV_of_the_conduction_band_bottom_percent": {"In 5p": 42, "Sr 4d": 12, "Bi 6p": 10, "Bi 6s": 10, "In 5s": 6, "the rest": 20}, "shares_of_the_highest_filled_state_percent": {"Bi 6p": 45, "In 5s": 24, "Sr 4d": 21, "Bi 6s": 5, "In 5p": 1, "the rest": 3}, "shares_of_the_lowest_empty_state_percent": {"In 5p": 50, "Bi 6s": 10, "Bi 6p": 6, "In 5s": 5, "Sr 4d": 4, "the rest": 25}}, "structure": {"cell": {"a": 4.722, "c": 5.347}, "sites": [["Sr", "1a", 0, 0, 0], ["In", "1b", "1/3", "2/3", 0.3737], ["Bi", "1c", "2/3", "1/3", 0.6214]], "relaxed_in": "r²SCAN+rVV10", "starting_structure": "a calculated one from the Alexandria database"}, "ground_state": {"method": "r²SCAN+rVV10", "program": "our DFT code", "energy_above_hull_meV_per_atom": 89, "magnetic_order": "none"}, "notes_on_the_results": {"notes": ["Part of In 5p lies far down, among the s bands, which pull its lower mark down to −8.6 eV, so that isn't given as a value.", "The remaining notes are on the crystal's structure and ground state.", "Another structure of this formula, one from Alexandria in space group Pnma, lies 73 meV per atom below the crystal."]}, "run_times": {"this_property": ["Our DFT code, r²SCAN+rVV10 single point with density of states, 2 runs (3 atoms, 294 k-points, 2,156-point k-mesh for the density of states): 67 to 68 s each on 4 vCPUs (Intel Xeon).", "Of these, the runs added for the analysis of the shells (methods run: r²SCAN+rVV10) used 4.5 vCPU-minutes.", "Of these, the runs added for the analysis of the band edges (methods run: r²SCAN+rVV10) used 4.5 vCPU-minutes.", "A calculation may also rest on runs that weren't added for it."]}}